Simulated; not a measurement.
{"formula": "AlZr3N2", "space_group": "P6_3/mmc", "property": "orbital make-up of the electronic states", "method": {"name": "r²SCAN, with Löwdin's projections of the states", "program": "our DFT code", "known_error": "In our tests on 61 crystals, our DFT code and VASP agreed within 0.05 eV on a centre and 1 point on a share nine times in ten, but another choice of orbitals often changes a share by 10 to 60% of itself, and typically moves a centre by 0.1 eV, or by 0.3 for an early metal's d and 0.7 for a metal's p."}, "notes": ["Our DFT code projects the states on free atoms' orbitals, made orthogonal by Löwdin's method, and our own script averages over energy, so counts and shares are approximate.", "A shell's centre is the mean energy of the middle 80% of its filled states, over all its element's atoms, and its marks are the means around their 10% and 90% points. Its count includes its share of the bonds, so a formally empty shell has one too.", "What a shell has below the lowest energy that is counted, as in the 2s bands of N, O and F, is left out, so its count can be short.", "Energies are from the Fermi level, and states are counted down to −12 eV. A shell may have gaps between its marks, so its centre is a mean and needn't be a level. Weight in a distant band can pull a mark far out, and the centre too.", "Densities of states are of both spins, and are converged to about 5%, except beside narrow peaks and in dips. Those at the Fermi level are averaged over about 0.1 eV, so beside a steep edge they take in its tail.", "The rest of the states lies in shells that aren't named, such as most elements' outer s, or in no orbital, as between the atoms. Most metals' empty p shells aren't projected on, so their neighbours' counts and shares take in part of that weight."], "values": {"filled_shells": {"Al 3p": {"electrons_per_atom": 2.2, "centre_eV": -2.18, "lower_mark_eV": -5.7, "upper_mark_eV": -0.8}, "Zr 4d": {"electrons_per_atom": 2.7, "centre_eV": -2.87, "lower_mark_eV": -5.9, "upper_mark_eV": -0.3}, "N 2p": {"electrons_per_atom": 4.1, "centre_eV": -5.01, "lower_mark_eV": -6.3, "upper_mark_eV": -3.6}}, "states_at_the_fermi_level_per_eV_per_atom": 0.39, "mean_states_per_eV_per_atom_in_ranges_from_the_fermi_level": {"−1.5 to 0 eV": 0.51, "−0.3 to 0 eV": 0.68, "0 to 0.3 eV": 0.26, "0 to 1.5 eV": 0.31}, "shares_at_the_fermi_level_percent": {"Zr 4d": 83, "N 2p": 8, "Al 3p": 4, "the rest": 5}, "states_at_the_fermi_level_per_eV_per_atom_of_its_element": {"Al 3p": 0.1, "Zr 4d": 0.64, "N 2p": 0.089}}, "structure": {"cell": {"a": 3.227, "c": 19.819}, "sites": [["Al", "2b", 0, 0, 0.25], ["Zr", "2a", 0, 0, 0], ["Zr", "4f", "1/3", "2/3", 0.1336], ["N", "4f", "1/3", "2/3", 0.566]], "relaxed_in": "r²SCAN", "starting_structure": "a calculated one from the Open Quantum Materials Database"}, "ground_state": {"method": "r²SCAN", "program": "our DFT code", "energy_above_hull_meV_per_atom": 46, "magnetic_order": "none"}, "notes_on_the_results": {"notes": ["Within 1.5 eV of the Fermi level the density of states, per eV and atom and averaged over about 0.1 eV, is highest (0.76) at −0.20 eV. It stays above half of that from −0.47 to +0.03 eV. Within 1.5 eV of the Fermi level it is lowest (0.16) at +0.45 eV."]}, "run_times": {"this_property": ["Our DFT code, r²SCAN single point with density of states (12 atoms, 507 k-points, 2,116-point k-mesh for the density of states): 13 s on 16 vCPUs (AMD EPYC)."]}}